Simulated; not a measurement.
{"formula": "Mo3Al4Si2", "space_group": "C2", "property": "relaxed structure and formation energy", "method": {"name": "r²SCAN", "program": "dft", "known_error": "On alloys and other crystals with few anions or none in our tests, it missed measured formation enthalpies by 0.05 eV per atom and volumes by 1.5% on average. Its competing phases and elements may have used any of our builds. Put on one zero, their energies agreed within 0.13 meV per atom in nine of ten, but about one magnetic run in fifty ended in another state."}, "notes": ["A learned potential took the relaxation's first steps, and DFT finished it. No distortion of lower symmetry was looked for, except any that an order of spins or orbitals brings, so the crystal may be unstable against one.", "The hull is built from a list of measured and predicted phases of these elements, in the same method. Most of those were relaxed by a learned potential and then loosely by DFT, which in a few left the potential's cell as it was.", "In our tests the cohesive energies of 22 transition metals missed by 0.4 eV per atom on average, and a compound carries its elements' errors in proportion.", "The states at the Fermi level are averaged over about 0.1 eV.", "A label such as Mo1 counts that element's sites, in the structure's order.", "The formation energy is relative to bcc Mo, fcc Al and diamond Si.", "Our list of phases has no other structure of this formula, so none was compared.", "The relaxed crystal is itself among the listed phases, one from the Materials Project."], "values": {"formation_energy_eV_per_atom": -0.334, "energy_above_hull_meV_per_atom": 69, "cohesive_energy_eV_per_atom": 4.84, "band_gap_eV": 0.0, "states_at_fermi_level_per_eV_per_atom": 0.49, "unenhanced_sommerfeld_coefficient_mJ_per_K2_per_mol_of_atoms": 1.16, "density_g_per_cm3": 5.75, "volume_Å3_per_atom": 14.51, "magnetic_order": "none", "dimensions_of_bonding": 3, "is_polar": true, "nearest_neighbours_Å": {"Mo–Si": 2.55, "Al–Si": 2.56, "Mo–Al": 2.58, "Al–Al": 2.59}, "neighbours": {"Mo1": "2 Si at 2.59 Å, 8 Al at 2.63 to 2.78 Å and 4 Mo (2 at 3.23 and 2 at 3.25 Å)", "Mo2": "4 Al (2 at 2.59 and 2 at 2.61 Å), 6 Si at 2.75 to 2.80 Å and 4 Mo (2 at 3.19 and 2 at 3.21 Å)", "Mo3": "3 Si (2 at 2.55 and 1 at 2.62 Å), 7 Al at 2.65 to 2.79 Å and 4 Mo at 3.19 to 3.29 Å", "Mo4": "7 Al at 2.58 to 2.77 Å, 3 Si (1 at 2.75, 1 at 2.76 and 1 at 2.79 Å) and 4 Mo at 3.23 to 3.29 Å", "Al1": "5 Al (2 at 2.59, 1 at 2.72 and 2 at 2.79 Å) and 5 Mo (2 at 2.61, 1 at 2.75 and 2 at 2.77 Å)", "Al2 and Al3": "5 Mo at 2.58 to 2.78 Å, 2 Si at 2.58 to 2.60 Å and 3 Al at 2.71 to 2.80 Å", "Al4": "2 Al at 2.59 Å, 5 Mo at 2.63 to 2.77 Å and 3 Si (1 at 2.73, 1 at 2.77 and 1 at 2.80 Å)", "Al5": "1 Si at 2.56 Å, 5 Mo at 2.59 to 2.79 Å and 4 Al at 2.59 to 2.80 Å", "Si1 and Si2": "5 Mo at 2.55 to 2.80 Å, 2 Al at 2.56 to 2.60 Å and 3 Si at 2.67 to 2.81 Å", "Si3": "5 Al at 2.58 to 2.80 Å and 5 Mo at 2.59 to 2.79 Å"}, "lowest_mixture_of_other_formulas": [{"formula": "Mo3Al8", "space_group": "C2/m", "share_of_atoms": 0.528, "formation_energy_eV_per_atom": -0.372, "structure_is_from": "the Materials Project"}, {"formula": "Mo2AlSi3", "space_group": "P1", "share_of_atoms": 0.362, "formation_energy_eV_per_atom": -0.449, "structure_is_by_analogy": true}, {"formula": "Mo5Si3", "space_group": "I4/mcm", "share_of_atoms": 0.11, "formation_energy_eV_per_atom": -0.399, "structure_is_from": "the Materials Project"}], "energy_above_that_mixture_meV_per_atom": 69}, "structure": {"cell": {"a": 4.816, "b": 8.245, "c": 13.389, "beta": 100.64}, "sites": [["Mo", "2a", 0, 0, 0], ["Mo", "2b", 0, 0.7446, 0.5], ["Mo", "4c", 0.1653, 0.4968, 0.3381], ["Mo", "4c", 0.1671, 0.2471, 0.8331], ["Al", "2a", 0, 0.3334, 0], ["Al", "2a", 0, 0.6632, 0], ["Al", "4c", 0.1652, 0.1599, 0.3319], ["Al", "4c", 0.1664, 0.9114, 0.8319], ["Al", "4c", 0.168, 0.831, 0.3351], ["Si", "2b", 0, 0.0841, 0.5], ["Si", "2b", 0, 0.4077, 0.5], ["Si", "4c", 0.1635, 0.5801, 0.8328]], "relaxed_in": "r²SCAN", "before_relaxation": {"source": "a calculated one from the Materials Project", "space_group": "C2", "cell": {"a": 4.854, "b": 8.291, "c": 13.459, "beta": 100.19}, "sites": [["Mo", "2a", 0, 0, 0], ["Mo", "2b", 0, 0.737, 0.5], ["Mo", "4c", 0.1653, 0.4969, 0.3385], ["Mo", "4c", 0.1675, 0.2394, 0.8332], ["Al", "2a", 0, 0.3316, 0], ["Al", "2a", 0, 0.6612, 0], ["Al", "4c", 0.165, 0.1592, 0.332], ["Al", "4c", 0.1673, 0.9053, 0.8314], ["Al", "4c", 0.1687, 0.8302, 0.3353], ["Si", "2b", 0, 0.0801, 0.5], ["Si", "2b", 0, 0.4028, 0.5], ["Si", "4c", 0.1632, 0.5732, 0.8325]]}}, "notes_on_the_results": {"notes": ["No lower state came from starting with parallel or opposed spins."]}, "run_times": {"relaxation_and_ground_state": ["The learned potential PET-MAD, first guess at the structure, which DFT may not use (18 atoms): 16 s on 4 vCPUs (AMD EPYC).", "r²SCAN single point (18 atoms, 45 k-points, spin-polarised): 25 s on 4 vCPUs (AMD EPYC).", "r²SCAN single point, 13 runs: from 8 s (18 atoms, 147 k-points, light settings) to 25 s (36 atoms, 72 k-points, spin-polarised, light settings) on 16 vCPUs (AMD EPYC), summing to 3.5 min.", "r²SCAN relaxation (18 atoms, 168 k-points, 6 steps): 23 s on 16 vCPUs (AMD EPYC).", "r²SCAN single point with band energies (18 atoms, 192 k-points, bands at 288 k-points): 25 s on 16 vCPUs (AMD EPYC).", "Together these used 72 vCPU-minutes."]}}